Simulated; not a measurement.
{"formula": "CaLa5In3", "space_group": "P-62m", "property": "surface energy and work function", "of": {"face": "(0 0 0 1)", "terminations": ["2 La, with La3In3 at 1.60 Å beneath it as cut", "Ca, with La3In3 at 1.74 Å beneath it as cut"]}, "method": {"name": "r²SCAN on a slab", "program": "dft", "known_error": "In our r²SCAN tests on four faces of Fe and Ni, work functions were 0.25 to 1.0 eV too low, and Fe's mean surface energy matched measurement; other magnets' are untested."}, "notes": ["The slab was started in the crystal's magnetic order, and no other was tried at the face.", "The surface stress is rough: in our test on one face of a metal, it went from 0.8 to 1.9 N/m with the mesh and the thickness.", "The moments are sizes, for each element's outermost atoms, however deep those lie. Each is within a sphere whose radius is about 0.4 of its atom's shortest bond, so a change in that bond at the face changes the value by that alone.", "The cut breaks 14.3 La–In (3.54 to 3.85 Å), 9.6 La–La (3.78 to 3.88 Å), 3.6 Ca–In (3.76 Å), 3.6 Ca–La (3.67 Å) and 1.2 Ca–Ca (3.60 Å) bonds per nm², for the two new faces together.", "The slab's two sides differ, so its energy and stress are their means, and any pair of numbers is in the order of the terminations.", "The slab is bare and stoichiometric. A learned potential (PET-OMat) chose its cut and starting positions, from which r²SCAN relaxed it, with its middle held. A reconstruction may have been missed, and no other thickness was tried."], "caution": "Some of these results are doubtful; see the notes after them.", "values": {"mean_surface_energy_J_per_m2": 0.85, "work_function_eV": [2.34, 2.79], "mean_tensile_surface_stress_averaged_over_directions_N_per_m": 0.6, "outer_atoms_move_out_from_slab_middle_A": [{"La": -0.12}, {"Ca": -0.14}], "moment_within_spheres_of_topmost_atoms_μB": [{"La": 0.29}, {"La": 0.07}], "their_moment_within_spheres_in_the_crystal_μB": [{"La": 0.32}, {"La": 0.09}]}, "structure": {"cell": {"a": 9.834, "c": 7.078}, "sites": [["Ca", "2e", 0, 0, 0.2457], ["La", "3f", 0.3415, 0, 0], ["La", "3g", 0.6744, 0, 0.5], ["La", "4h", "1/3", "2/3", 0.2744], ["In", "3f", 0.6748, 0, 0], ["In", "3g", 0.3362, 0, 0.5]], "relaxed_in": "r²SCAN", "starting_structure": "a calculated one from the Alexandria database", "slab": {"atoms": 36, "thickness_A": 14.2, "surface_cell": {"a": 9.83, "b": 9.83, "gamma": 120.0}}}, "ground_state": {"method": "r²SCAN", "program": "dft", "energy_above_hull_meV_per_atom": 0, "magnetic_order": "ferromagnetic"}, "notes_on_the_results": {"notes": ["Those differ slightly, which adds to the error of any difference between the runs, and can by itself fail a check.", "Another cut of this face, which the learned potential puts about as low or lower, wasn't calculated to the end or failed a check.", "The remaining notes are on the crystal's structure and ground state.", "The crystal's relaxation began in space group P6_3/mcm with 18 atoms in the primitive cell, and didn't keep that symmetry.", "DFT often gives a metal weak moments that the real one lacks, so this one's may not be real."]}, "run_times": {"this_property": ["The learned potential PET-OMat, first guess at the structure, which DFT may not use (36 atoms): 11 s on 4 vCPUs (AMD EPYC).", "The learned potential PET-OMat, screening and relaxations of candidate slabs, 4 runs: from 80 s (at most 96 atoms, 1 face) to 3.2 min (at most 96 atoms, 4 faces) on 16 vCPUs (AMD EPYC), summing to 8.9 min.", "r²SCAN relaxation in a fixed cell (72 atoms, 12 k-points, spin-polarised, cell with vacuum, 5 steps): 4.1 h on 16 vCPUs (AMD EPYC).", "r²SCAN single point, 7 runs (spin-polarised): from 4.4 min (72 atoms, 120 k-points) to 17 min (72 atoms, 18 k-points, cell with vacuum) on 32 vCPUs, summing to 72 min.", "r²SCAN single point, 3 runs (36 atoms, spin-polarised): from 87 s (180 k-points) to 3.6 min (36 k-points, cell with vacuum) on 16 vCPUs, summing to 8.4 min.", "r²SCAN relaxation in a fixed cell (36 atoms, 16 k-points, spin-polarised, cell with vacuum, 7 steps): 2.1 min on 16 vCPUs (AMD EPYC).", "r²SCAN relaxation in a fixed cell, 4 runs (72 atoms, spin-polarised, cell with vacuum): from 7.8 min (8 k-points, 6 steps) to 63 min (12 k-points, 12 steps) on 32 vCPUs, summing to 97 min.", "Together these used 162 vCPU-hours.", "These runs were for 6 cuts of its faces together."]}}